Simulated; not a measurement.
{"material": "amorphous SiO₂/largely crystalline HfO₂ with an oxide layer of 75% Eu and 25% Rb", "family": "dipole layers between amorphous silica and largely crystalline hafnia", "design": {"dopant": "Rb", "codopant": "Eu", "share": 75}, "added_cations_1e14_per_cm2": {"Eu": 5.44, "Rb": 1.81}, "method": "Learned potentials made this structure. NEP89 quenched the two films, and PET-MAD relaxed them, and then, with every mass set to 25 u, melted the middle of the stack at 5000 K, held it at 3200 K for 4.5 ps, cooled it to 1400 K in 9 ps and then to 100 K, and relaxed it. r²SCAN in VASP at 420 eV (PAW, Γ point, dipole correction) then relaxed it for up to 12 steps, towards 0.12 eV/Å. Atoms tagged 0 stayed where the potentials put them, and those tagged 2 moved as one body. A threshold shift is the vacuum step of a blank, which is the same stack with a layer of HfO₂, less this stack's. The learned potential is poor for open 4f shells, so it melted Y in place of Eu, and only the DFT relaxation tells the two apart. There Eu is trivalent, with its 4f electrons held in the core, so their levels are left out of the gap. Our DFT code has no PAW file of Eu, Gd or Yb with 4f in the core, so VASP calculated these cells. The undoped ones are our DFT code's.", "check_against_measurements": "This method missed its check: for six elements, differences between mean shifts were 0.32 V off, where 0.25 was allowed and predicting no change gives 0.44. That supports a large change's direction, and not its size. The other quantities are unchecked. No measured shift was compared for Eu. No measured shift was compared for Rb.", "limits": "There is no silicon channel, gate metal or fixed charge, and the layer was put at the interface by hand. The potentials have no explicit long-range electrostatics. PET-MAD's energies favour large dipoles more than r²SCAN's do, so it probably exaggerates differences between layers. The slab's free faces can set its gap. The melt's height is fixed by an assumed volume for each oxide, which the added thickness mostly repeats.", "note": "This is one small glass. Its step scatters from glass to glass by 0.6 to 1.2 V, depending on the layer, so only the mean of many is a prediction. A state's shares are of its weight inside VASP's PAW spheres, and another division would give other shares.", "zero_of_the_shifts": "The blank only adds HfO₂ to HfO₂, which should shift nothing, yet its vacuum step lies 0.26 ± 0.05 V from that of the stack with no layer, for an unknown cause. So the zero of these shifts is unsure by about that much, and those from the blank were mostly more negative than the measured ones.", "threshold_shift_of_all_cells_V": {"mean": -0.809, "standard_error": 0.083, "cells": 127, "mean_from_the_stack_with_no_layer": -0.547}, "r2SCAN": {"vacuum_step_hafnia_less_silica_eV": -0.162, "slab_gap_eV": 4.072, "highest_filled_state_shares": {"O": 0.87, "Si": 0.0, "Hf": 0.03, "Eu": 0.1, "Rb": 0.0}, "lowest_empty_state_shares": {"O": 0.53, "Si": 0.3, "Hf": 0.01, "Eu": 0.15, "Rb": 0.01}, "threshold_shift_V": -1.252, "largest_force_left_eV_per_angstrom": 0.505, "dopants": {"Eu": {"effective_coordination_number": 5.02, "oxygen_bond_angstrom": 2.282, "share_of_its_oxygens_on_Si": 0.52, "share_of_its_oxygens_on_Hf": 0.57}, "Rb": {"effective_coordination_number": 6.9, "oxygen_bond_angstrom": 2.913, "share_of_its_oxygens_on_Si": 0.62, "share_of_its_oxygens_on_Hf": 0.54}}, "Si_O_Si_bridges": 41, "oxygens_on_one_Si": 14, "O_O_bonds": 0}, "structure_from_the_learned_potentials": {"cell_angstrom": [10.5, 10.5, 29.0], "elements": "O O O O O Si Si O Si Si Si O Si Si O O O Si O Si Si O O Si Si Si O O O O O Si O O O O O O O O Si O O O Si O O O O O O O O Si O O O Si Si O Si Si Si O Si O Si O O O O O Hf O O O Hf O Hf O O O O O O O Hf O O O Hf Hf O O O O Hf O O O O O O Hf Hf O Hf O Hf O O Hf O O Hf Hf O O Hf O Hf O Hf O Hf O Hf O O Hf O Hf O O Hf O O O O O O O Hf Hf Eu O O O O Eu Rb O Eu O Eu O O Eu Eu Rb O O", "tags": "101011000000111100101101001100010011001110100001010111001011010010110110211222221212112212212221212111111112222111222112211211122212121221211211111111111111111111", "positions_angstrom": [[9.318, 7.369, 9.889], [6.463, 9.793, 5.265], [8.615, 6.277, 12.168], [7.145, 3.904, 5.646], [6.207, 6.512, 13.499], [9.316, 0.789, 9.011], [5.062, 9.721, 6.103], [4.737, 3.018, 6.189], [2.286, 0.317, 6.183], [1.471, 7.931, 7.452], [6.609, 5.971, 8.538], [3.157, 4.156, 7.919], [3.131, 4.12, 11.88], [8.565, 6.114, 10.574], [1.193, 8.151, 9.076], [1.942, 3.251, 12.551], [5.326, 6.929, 8.164], [5.747, 4.28, 6.381], [9.248, 4.683, 10.247], [3.699, 2.698, 7.379], [10.463, 8.495, 10.127], [4.307, 3.186, 11.129], [3.79, 0.089, 5.547], [8.819, 3.003, 14.796], [8.681, 3.822, 6.214], [6.807, 9.943, 8.532], [9.894, 10.015, 9.832], [4.223, 0.74, 13.811], [4.597, 8.189, 5.993], [6.177, 4.528, 7.932], [0.676, 4.201, 8.558], [3.821, 2.014, 10.106], [8.748, 3.639, 7.834], [8.982, 10.395, 5.326], [2.266, 2.438, 9.73], [4.936, 9.136, 12.18], [1.889, 9.407, 6.894], [8.011, 6.479, 7.818], [9.764, 2.175, 9.807], [7.686, 0.768, 8.952], [2.137, 3.996, 9.198], [4.516, 2.015, 8.598], [8.994, 2.329, 16.277], [9.978, 0.842, 7.542], [9.97, 1.032, 5.926], [5.452, 10.163, 7.642], [8.366, 7.775, 5.503], [3.855, 5.108, 12.88], [2.732, 6.909, 7.199], [0.391, 8.418, 11.671], [0.962, 0.732, 5.319], [8.598, 1.669, 13.873], [3.851, 0.666, 10.999], [0.895, 9.95, 14.973], [9.45, 2.54, 5.567], [2.49, 1.681, 7.056], [7.544, 8.584, 12.397], [7.912, 9.303, 5.844], [6.451, 9.424, 11.564], [6.546, 9.166, 9.943], [9.066, 6.73, 6.558], [7.613, 7.114, 13.192], [4.341, 6.862, 6.854], [4.889, 5.607, 5.949], [4.71, 0.31, 12.385], [9.337, 5.275, 5.876], [9.733, 3.673, 9.098], [6.331, 0.523, 11.937], [0.046, 7.358, 6.888], [2.474, 4.898, 10.498], [6.996, 6.024, 10.098], [7.828, 9.237, 7.478], [9.64, 9.543, 22.195], [9.41, 6.013, 20.065], [3.568, 4.921, 17.816], [0.252, 0.794, 21.916], [6.971, 7.793, 23.286], [5.82, 2.543, 23.725], [4.38, 2.542, 22.206], [3.012, 9.535, 23.668], [9.54, 9.525, 20.062], [0.568, 6.044, 23.731], [7.672, 4.144, 14.872], [5.82, 6.047, 23.725], [4.284, 6.042, 20.089], [9.024, 2.531, 19.793], [6.972, 4.294, 23.291], [3.01, 6.038, 23.679], [9.606, 7.816, 18.002], [0.253, 4.292, 21.919], [9.637, 2.544, 22.198], [8.336, 7.812, 19.578], [2.974, 0.792, 21.72], [5.5, 4.292, 21.909], [3.011, 2.534, 23.684], [1.09, 1.167, 18.782], [9.638, 6.044, 22.194], [3.685, 2.567, 20.026], [0.568, 2.541, 23.735], [4.263, 9.656, 20.035], [7.328, 6.464, 18.498], [6.526, 1.09, 18.586], [0.334, 5.766, 16.315], [2.85, 4.42, 19.571], [0.091, 7.635, 13.537], [1.762, 6.174, 19.852], [0.461, 9.519, 18.296], [5.501, 7.79, 21.9], [4.383, 6.04, 22.205], [2.978, 7.78, 21.72], [8.259, 2.547, 23.663], [5.508, 9.875, 18.13], [7.012, 9.271, 19.438], [4.596, 7.858, 18.113], [1.72, 7.789, 23.304], [1.718, 4.288, 23.311], [8.228, 4.293, 21.706], [1.631, 7.777, 17.963], [3.015, 7.804, 19.505], [8.228, 0.798, 21.706], [6.968, 0.794, 23.289], [3.718, 3.511, 15.184], [10.494, 2.58, 17.782], [8.259, 9.544, 23.656], [8.074, 4.394, 19.519], [6.428, 9.741, 16.381], [8.14, 0.626, 19.51], [2.975, 4.281, 21.727], [0.569, 9.541, 23.732], [4.385, 9.54, 22.197], [1.307, 2.733, 16.35], [1.72, 0.79, 23.307], [9.149, 4.504, 17.838], [0.256, 7.794, 21.91], [5.312, 5.835, 18.153], [5.82, 9.543, 23.718], [8.26, 6.047, 23.658], [9.265, 0.312, 17.819], [8.23, 7.791, 21.703], [3.823, 0.531, 17.698], [6.243, 4.213, 19.004], [5.498, 0.794, 21.904], [0.405, 6.083, 18.289], [2.928, 0.746, 19.547], [8.248, 0.227, 15.801], [9.827, 9.567, 14.754], [10.214, 3.595, 14.178], [1.097, 6.082, 13.455], [1.791, 9.475, 19.79], [5.439, 4.64, 14.449], [3.119, 7.42, 11.283], [1.288, 10.188, 16.511], [3.073, 1.555, 15.704], [1.321, 0.812, 14.18], [1.618, 4.567, 14.97], [1.009, 4.042, 18.789], [8.659, 7.2, 14.448], [0.208, 2.012, 12.814], [8.239, 5.89, 16.32], [4.348, 8.186, 15.07], [5.968, 5.785, 16.242], [1.63, 8.653, 14.325]]}, "structure_after_r2SCAN": {"cell_angstrom": [10.5, 10.5, 29.0], "elements": "O O O O O Si Si O Si Si Si O Si Si O O O Si O Si Si O O Si Si Si O O O O O Si O O O O O O O O Si O O O Si O O O O O O O O Si O O O Si Si O Si Si Si O Si O Si O O O O O Hf O O O Hf O Hf O O O O O O O Hf O O O Hf Hf O O O O Hf O O O O O O Hf Hf O Hf O Hf O O Hf O O Hf Hf O O Hf O Hf O Hf O Hf O Hf O O Hf O Hf O O Hf O O O O O O O Hf Hf Eu O O O O Eu Rb O Eu O Eu O O Eu Eu Rb O O", "tags": "101011000000111100101101001100010011001110100001010111001011010010110110211222221212112212212221212111111112222111222112211211122212121221211211111111111111111111", "positions_angstrom": [[9.416, 7.347, 9.875], [6.463, 9.793, 5.265], [8.609, 6.31, 12.126], [7.145, 3.904, 5.646], [6.564, 7.153, 13.49], [9.324, 0.774, 9.017], [5.062, 9.721, 6.103], [4.737, 3.018, 6.189], [2.286, 0.317, 6.183], [1.471, 7.931, 7.452], [6.609, 5.971, 8.538], [3.157, 4.156, 7.919], [3.542, 4.544, 11.64], [8.611, 6.124, 10.554], [1.222, 8.185, 9.067], [2.488, 3.676, 12.5], [5.326, 6.929, 8.164], [5.747, 4.28, 6.381], [9.272, 4.665, 10.26], [3.699, 2.698, 7.379], [10.519, 8.515, 10.183], [4.586, 3.511, 10.837], [3.79, 0.089, 5.547], [9.373, 3.482, 14.496], [8.681, 3.822, 6.214], [6.807, 9.943, 8.532], [9.891, 9.996, 9.798], [4.78, 1.146, 13.779], [4.597, 8.189, 5.993], [6.177, 4.528, 7.932], [0.676, 4.201, 8.558], [3.934, 2.213, 10.122], [8.748, 3.639, 7.834], [8.982, 10.395, 5.326], [2.322, 2.613, 9.884], [5.231, 9.423, 12.244], [1.889, 9.407, 6.894], [8.011, 6.479, 7.818], [9.805, 2.17, 9.783], [7.692, 0.774, 8.928], [2.158, 4.126, 9.198], [4.516, 2.015, 8.598], [9.61, 2.936, 16.013], [9.978, 0.842, 7.542], [9.97, 1.032, 5.926], [5.452, 10.163, 7.642], [8.366, 7.775, 5.503], [4.392, 5.58, 12.476], [2.732, 6.909, 7.199], [0.464, 8.547, 11.706], [0.962, 0.732, 5.319], [9.11, 2.101, 13.652], [4.015, 0.953, 11.116], [1.503, 10.413, 14.646], [9.45, 2.54, 5.567], [2.49, 1.681, 7.056], [7.948, 8.898, 12.103], [7.912, 9.303, 5.844], [6.674, 9.626, 11.473], [6.512, 9.171, 9.908], [9.066, 6.73, 6.558], [8.0, 7.53, 13.022], [4.341, 6.862, 6.854], [4.889, 5.607, 5.949], [5.054, 0.596, 12.351], [9.337, 5.275, 5.876], [9.735, 3.67, 9.094], [6.599, 0.755, 11.694], [0.046, 7.358, 6.888], [2.635, 5.174, 10.328], [7.038, 6.024, 10.078], [7.828, 9.237, 7.478], [10.414, 10.122, 21.798], [10.204, 6.613, 19.674], [4.318, 5.418, 17.505], [1.027, 1.372, 21.519], [7.745, 8.371, 22.889], [6.594, 3.121, 23.328], [5.155, 3.12, 21.809], [3.786, 10.113, 23.271], [10.316, 10.116, 19.672], [1.342, 6.622, 23.334], [8.218, 4.609, 14.557], [6.595, 6.625, 23.328], [4.978, 6.577, 19.74], [9.804, 3.102, 19.371], [7.746, 4.872, 22.894], [3.785, 6.616, 23.282], [10.404, 8.415, 17.671], [1.027, 4.87, 21.522], [10.411, 3.122, 21.801], [9.116, 8.384, 19.22], [3.749, 1.37, 21.324], [6.274, 4.87, 21.513], [3.786, 3.112, 23.287], [1.978, 1.776, 18.326], [10.413, 6.622, 21.797], [4.455, 3.144, 19.636], [1.342, 3.119, 23.338], [5.042, 10.202, 19.679], [8.048, 7.047, 18.2], [7.53, 1.474, 17.827], [0.949, 6.646, 15.666], [3.518, 4.964, 19.207], [0.708, 7.851, 13.711], [2.457, 6.754, 19.406], [1.274, 10.087, 17.894], [6.276, 8.368, 21.503], [5.157, 6.618, 21.808], [3.752, 8.358, 21.323], [9.033, 3.125, 23.266], [6.29, 10.301, 17.801], [7.798, 9.871, 19.149], [5.354, 8.35, 17.839], [2.494, 8.367, 22.908], [2.492, 4.867, 22.914], [9.002, 4.872, 21.31], [2.434, 8.335, 17.523], [3.754, 8.348, 19.142], [9.002, 1.376, 21.309], [7.743, 1.372, 22.892], [4.307, 4.001, 14.88], [11.164, 3.114, 17.426], [9.033, 10.122, 23.259], [8.91, 4.985, 19.149], [7.101, 9.903, 16.077], [8.947, 1.168, 19.107], [3.75, 4.859, 21.33], [1.343, 10.119, 23.336], [5.159, 10.118, 21.8], [1.834, 3.221, 15.914], [2.494, 1.368, 22.91], [9.966, 5.157, 17.439], [1.03, 8.372, 21.514], [6.049, 6.315, 17.897], [6.594, 10.122, 23.322], [9.034, 6.625, 23.261], [10.172, 0.954, 17.499], [9.004, 8.369, 21.307], [4.684, 1.033, 17.404], [7.082, 4.748, 18.698], [6.272, 1.372, 21.507], [1.16, 6.691, 17.806], [3.73, 1.309, 19.19], [8.79, 0.733, 15.63], [10.457, 9.955, 14.769], [10.702, 4.073, 13.777], [1.725, 6.473, 13.009], [2.572, 10.039, 19.379], [6.006, 5.084, 14.111], [3.315, 7.862, 11.139], [2.128, 10.695, 16.12], [3.686, 2.016, 15.54], [1.766, 1.233, 13.764], [2.261, 4.955, 14.5], [1.751, 4.641, 18.286], [9.146, 7.675, 14.15], [0.655, 2.419, 12.389], [8.778, 6.415, 15.979], [4.73, 8.561, 15.053], [6.565, 6.196, 15.998], [2.238, 9.129, 13.97]]}, "run_times": ["melt and quench of 2 cells with the learned potential PET-MAD, 64 runs (162 atoms): 2,958 to 5,435 s each on 4 vCPUs (AMD EPYC, Intel Xeon).", "r²SCAN relaxation in VASP, 127 runs (162 atoms): 1,085 to 6,194 s each on 16 vCPUs (AMD EPYC, Intel Xeon).", "HSE06 single point in VASP, 4 runs (162 atoms): 1,265 to 1,934 s each on 16 vCPUs (AMD EPYC, Intel Xeon)."]}